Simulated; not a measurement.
{"formula": "Sr2DyNbO6", "space_group": "P2_1/c", "property": "point defect", "of": {"defect": "Li on Sr's site"}, "method": {"name": "HSE06 supercell at one k-point, with the atoms held where r²SCAN left them after a search in PBEsol, and corrected for its size", "program": "VASP 6.6.1, with our DFT code for the band gap and the permittivities, and pydefect 0.10.1 for the correction", "known_error": "Only two deep acceptors' levels were checked, which were 0.06 and 0.13 eV deeper than measured; it binds localised holes less deeply than our study in r²SCAN, by up to 2 eV in the widest gaps."}, "notes": ["Charges from +1 to −1 were calculated, in a supercell of 80 atoms whose images lie 11.6 Å apart. There, at one mean-value k-point, away from Γ, VASP relaxed nine defect structures with PBEsol, and then, with r²SCAN, the best at each charge that the defect held. A relaxation stops, often at its first step in the second functional, once it is predicted to gain under 4 meV more in the first or 8 meV in the second, and that gain is counted. One that runs out of steps may have up to 50 meV left. The size correction (after Kumagai and Oba) uses a static permittivity of 29 to 35 by axis.", "This Li has no valence electron left to give once the defect's charge is −1, so at +1 the further holes are on the host's atoms. Only the nearest neighbours are listed, so longer bonds may be left out.", "In such a compound of Nb, HSE06's gap may be too wide as well as too narrow, and the levels' depths err with it.", "The remaining notes are on the crystal's structure and ground state.", "Dy is calculated as trivalent, with its 4f electrons held in the core, so their moment and levels are left out. Its PAW file is pslibrary's, regenerated with an added f projector that was set by agreement with VASP.", "The gap in r²SCAN is usually too narrow, but the 4f levels that are left out, above all Pr's and Tb's, can really lie inside a wide gap, and make the real one narrower still."], "caution": "Some of these results are doubtful; see the notes after them.", "values": {"host_band_gap_eV": 4.87, "stable_charges": [1, -1], "transition_levels": [{"charges": "+1/-1", "above_valence_band_eV": 0.97, "below_conduction_band_eV": 3.9}]}, "structure": {"cell": {"a": 5.806, "b": 5.887, "c": 10.067, "beta": 125.01}, "sites": [["Sr", "4e", 0.2583, 0.0375, 0.7496], ["Dy", "2a", 0, 0, 0], ["Nb", "2d", 0.5, 0, 0.5], ["O", "4e", 0.1837, 0.0243, 0.2654], ["O", "4e", 0.2676, 0.6968, 0.0416], ["O", "4e", 0.351, 0.2253, 0.0453]], "relaxed_in": "r²SCAN", "starting_structure": "a calculated one from the Open Quantum Materials Database"}, "ground_state": {"method": "r²SCAN", "program": "our DFT code", "energy_above_hull_meV_per_atom": 0, "magnetic_order_without_4f_moments": "none"}, "notes_on_the_results": {"notes": ["VASP then ran HSE06 on three of the defect's structures and on the perfect cell, with the atoms held. Those are the states that were stable in r²SCAN or might become so, and the hybrid hasn't tested any other charge. The valence-band top is the perfect cell's highest level, moved by r²SCAN's step from its k-point to the true top, and the gap of 4.9 eV is HSE06's by our DFT code. The 4f electrons of Dy are held in the core, so any band edge, level or trapping that they would bring is left out.", "As the Fermi level rises through the gap, the defect's charge goes from +1 to −1. (+1/−1) lies 0.97 eV above the valence-band top and 3.90 eV below the conduction-band bottom. It takes more than one electron at once (negative U), and there the charge 0 lies 0.23 eV higher.", "Counting from the valence-band top, the study from r²SCAN's energies, in the same gap, has (+1/0) unsettled at 0.68 eV; (0/−1) at 1.03 eV. That study's energy at a charge of 0 isn't plain r²SCAN's, whose self-interaction tends to spread a carrier. The trapped hole's energy is taken from its orbital, as calculated in the same structure without that carrier.", "At a charge of −1, it has 4 O at 2.05 to 2.19 Å, where Sr had 8 O at 2.51 to 2.92 Å (of which 5 O are now 3.51 to 3.84 Å away), and lies 1.1 Å off the site. At a charge of +1, it has 4 O at 1.99 to 2.78 Å, where Sr had 8 O at 2.51 to 2.92 Å (of which 4 O are now 3.36 to 3.79 Å away), and lies 0.8 Å off the site, and 2 O atoms have moved 0.7 to 0.9 Å towards the defect's site, and two O have formed a bond of 1.51 Å.", "With self-interaction taken out, the study in r²SCAN traps a hole 1.03 eV from the valence-band top, at a charge of 0. Methods can differ by half an eV or more on such a carrier, even on one structure."]}, "run_times": {"this_property": ["Our DFT code, r²SCAN single point (20 atoms, 36 k-points): 15 s on 4 vCPUs (AMD EPYC).", "Our DFT code, HSE06 single point with band energies (20 atoms, 24 k-points, bands at 5 k-points): 1.9 min on 16 vCPUs (AMD EPYC).", "Our DFT code, r²SCAN single point with band energies (20 atoms, 64 k-points, bands at 4 k-points): 21 s on 4 vCPUs (AMD EPYC).", "Our DFT code, r²SCAN DFPT Γ-point phonons, permittivity and Born charges with their ground state (20 atoms, 36 k-points, 144-point k-mesh for the field's response in a reduced basis): 8.5 min on 16 vCPUs (AMD EPYC).", "pydefect, finite-size charge corrections, 19 runs: 2 to 3 s each on 4 vCPUs (AMD EPYC), summing to 47 s.", "Its runs, timed or not, include those on the perfect crystal, and the semilocal search for the defect's structures."]}}